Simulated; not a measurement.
{"series": "CH2CNCH2* → CH2CN* + CH2*, on the clean faces of conductors", "what_changes": "the face", "about": "These values are gathered from the members' own records, and the series may have further members that aren't given here. A pair of members is compared in the methods that have both. The methods disagree on it if two put it in opposite orders, each by more than any stated margin, and it's otherwise too close to tell if one is within that margin. Signs are counted likewise. A percentage is null where the mean size is within the margin. Agreement between methods doesn't show that they're right.", "quantities": [{"quantity": "the reaction's energy, in eV", "methods_and_checks": ["Plane-wave PAW DFT. rev-vdW-DF2 made the structures and vibrations, from starts that learned potentials proposed, and r²SCAN+rVV10, optB88-vdW and RPBE are single points on those structures. optB88-vdW is close kin to rev-vdW-DF2, so their agreement shows little, and RPBE has no dispersion, so it binds large fragments too weakly. A star marks what is adsorbed. Each fragment is alone in its cell on a clean face, where a film that grows is crowded and rough. Energies are electronic, with no zero-point energy unless they say so. Against 9 binding energies of H, O and small molecules on Ru, Rh and Ir, derived from measurements, the mean absolute error was 0.33 eV (29% of the mean size) in rev-vdW-DF2, 0.49 (43%) in r²SCAN+rVV10, 0.33 (29%) in optB88-vdW and 0.29 (25%) in RPBE. In rev-vdW-DF2, all of them were too strong. RPBE's error is mostly that of NH₃ and two alkanes, which it binds too weakly or not at all. In rev-vdW-DF2, 7 differences between them of over 0.2 eV (0.61 on average) were 25% off, and 100% had the right sign. So rev-vdW-DF2 missed our pass mark (0.2 eV and 25%, with differences under 50% off and 85% right in sign). Trends between faces are barely tested. No measured case had a halogen, a precursor or a large ligand, or was on Mo or a compound."], "members": [{"member": "Cu(111)", "rev-vdW-DF2": 0.69, "r²SCAN+rVV10": 0.47, "optB88-vdW": 0.67, "RPBE": 0.66}, {"member": "IrSi(011)", "rev-vdW-DF2": -0.33, "r²SCAN+rVV10": -0.55, "optB88-vdW": -0.33, "RPBE": -0.41}, {"member": "NiSi₂(111)", "rev-vdW-DF2": 0.07, "r²SCAN+rVV10": 0.08, "optB88-vdW": -0.02, "RPBE": -0.02}], "agreement": {"margin": 0.05, "all methods but RPBE": {"on_each_member's_sign": {"agree": 2, "disagree": 0, "too_close_to_tell": 1}, "on_each_pair's_order": {"agree": 3, "disagree": 0}}, "all methods": {"on_each_member's_sign": {"agree": 2, "disagree": 0, "too_close_to_tell": 1}, "on_each_pair's_order": {"agree": 3, "disagree": 0}}, "r²SCAN+rVV10 against rev-vdW-DF2": {"on_each_member's_sign": {"agree": 3, "disagree": 0}, "on_each_pair's_order": {"agree": 3, "disagree": 0}, "mean_difference": -0.143, "mean_absolute_difference_as_percent_of_the_mean_size": 41.3, "mean_absolute_difference_in_changes_between_members_as_percent_of_their_mean_size": 22.5}, "optB88-vdW against rev-vdW-DF2": {"on_each_member's_sign": {"agree": 2, "disagree": 0, "too_close_to_tell": 1}, "on_each_pair's_order": {"agree": 3, "disagree": 0}, "mean_difference": -0.0367, "mean_absolute_difference_as_percent_of_the_mean_size": 10.1, "mean_absolute_difference_in_changes_between_members_as_percent_of_their_mean_size": 8.8}, "RPBE against rev-vdW-DF2": {"on_each_member's_sign": {"agree": 2, "disagree": 0, "too_close_to_tell": 1}, "on_each_pair's_order": {"agree": 3, "disagree": 0}, "mean_difference": -0.0667, "mean_absolute_difference_as_percent_of_the_mean_size": 18.3, "mean_absolute_difference_in_changes_between_members_as_percent_of_their_mean_size": 5.9}}}, {"quantity": "the barrier, as the rise from the reactants to the highest of them, the top and the products, in eV", "methods_and_checks": ["Plane-wave PAW DFT. rev-vdW-DF2 made the structures and vibrations, from starts that learned potentials proposed, and r²SCAN+rVV10, optB88-vdW and RPBE are single points on those structures. optB88-vdW is close kin to rev-vdW-DF2, so their agreement shows little, and RPBE has no dispersion, so it binds large fragments too weakly. A star marks what is adsorbed. Each fragment is alone in its cell on a clean face, where a film that grows is crowded and rough. Energies are electronic, with no zero-point energy unless they say so. Against 15 barriers of small molecules on Ru, Rh, Ir and NiAl, derived from measurements (three are those of functionals that match molecular beams, one of them RPBE), the mean absolute error was 0.41 eV (46% of the mean size) in rev-vdW-DF2, 0.50 (55%) in r²SCAN+rVV10, 0.35 (39%) in optB88-vdW and 0.16 (18%) in RPBE. On average rev-vdW-DF2 put the 7 from the gas 0.56 eV (77%) too low, the 5 splittings on the surface 0.29 eV (31%) too low and the 3 recombinations 0.28 eV (22%) too high. In rev-vdW-DF2, 29 differences between them of over 0.2 eV (0.87 on average) were 58% off, and 86% had the right sign. So rev-vdW-DF2 missed our pass mark (0.2 eV and 25%, with differences under 50% off and 85% right in sign). RPBE met it. Trends between faces are barely tested. No measured case had a halogen, a precursor or a large ligand, or was on Mo or a silicide."], "members": [{"member": "Cu(111)", "rev-vdW-DF2": 1.44, "r²SCAN+rVV10": 1.44, "optB88-vdW": 1.38, "RPBE": 1.28}, {"member": "IrSi(011)", "rev-vdW-DF2": 0.91, "r²SCAN+rVV10": 0.89, "optB88-vdW": 0.77, "RPBE": 0.68}, {"member": "NiSi₂(111)", "rev-vdW-DF2": 0.99, "r²SCAN+rVV10": 1.0, "optB88-vdW": 0.87, "RPBE": 0.82}], "agreement": {"margin": 0.05, "all methods but RPBE": {"on_each_member's_sign": {"agree": 3, "disagree": 0}, "on_each_pair's_order": {"agree": 3, "disagree": 0}}, "all methods": {"on_each_member's_sign": {"agree": 3, "disagree": 0}, "on_each_pair's_order": {"agree": 3, "disagree": 0}}, "r²SCAN+rVV10 against rev-vdW-DF2": {"on_each_member's_sign": {"agree": 3, "disagree": 0}, "on_each_pair's_order": {"agree": 3, "disagree": 0}, "mean_difference": -0.00333, "mean_absolute_difference_as_percent_of_the_mean_size": 0.9, "mean_absolute_difference_in_changes_between_members_as_percent_of_their_mean_size": 5.7}, "optB88-vdW against rev-vdW-DF2": {"on_each_member's_sign": {"agree": 3, "disagree": 0}, "on_each_pair's_order": {"agree": 3, "disagree": 0}, "mean_difference": -0.107, "mean_absolute_difference_as_percent_of_the_mean_size": 9.6, "mean_absolute_difference_in_changes_between_members_as_percent_of_their_mean_size": 15.1}, "RPBE against rev-vdW-DF2": {"on_each_member's_sign": {"agree": 3, "disagree": 0}, "on_each_pair's_order": {"agree": 3, "disagree": 0}, "mean_difference": -0.187, "mean_absolute_difference_as_percent_of_the_mean_size": 16.8, "mean_absolute_difference_in_changes_between_members_as_percent_of_their_mean_size": 13.2}}}]}